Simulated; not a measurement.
{"formula": "Ta2BAs", "space_group": "P6_3/mmc", "property": "plasma frequency and Fermi velocity", "method": {"name": "r²SCAN", "program": "The DFT code and BoltzTraP2 26.3.1", "known_error": "In our tests on 28 metals, its plasma frequencies missed the measured ones by 13% in the median and were mostly too high, most of all in the magnets Fe and FeSn, at 1.7 and 2.6 times the measured."}, "notes": ["BoltzTraP2 interpolated the bands from 6396 irreducible k-points. The sums over the Fermi surface are at 300 K, without spin–orbit coupling. The plasma frequency is Drude's, unscreened. All electrons are taken to have one mean free path λ, which isn't calculated. Correlations that make electrons heavier are left out."], "values": {"plasma_frequency_eV": 2.96, "rms_fermi_velocity_1e5_m_per_s": 4.87, "resistivity_times_mean_free_path_1e-16_ohm_m2": 29.7, "lowest_plasma_frequency_eV": 2.8, "highest_plasma_frequency_eV": 3.27, "resistivity_times_mean_free_path_along_best_axis_1e-16_ohm_m2": 29.6, "resistivity_times_mean_free_path_along_worst_axis_1e-16_ohm_m2": 29.7}, "structure": {"cell": {"a": 3.377, "c": 11.905}, "sites": [["Ta", "4f", "1/3", "2/3", 0.5996], ["B", "2a", 0, 0, 0], ["As", "2c", "1/3", "2/3", 0.25]], "relaxed_in": "r²SCAN", "starting_structure": "a calculated one from the Open Quantum Materials Database"}, "ground_state": {"method": "r²SCAN", "program": "dft", "energy_above_hull_meV_per_atom": 0, "magnetic_order": "none"}, "notes_on_the_results": {"notes": ["The plasma frequency is 2.80 eV in the ab plane and 3.27 along c, with a root mean square of 2.96. On their own k-mesh, these sums have 0.21 states per eV and atom at the Fermi level.", "The resistivity times λ is 29.7 × 10⁻¹⁶ Ω m² in the ab plane and 29.6 along c, with a harmonic mean of 29.7."]}, "run_times": {"this_property": ["r²SCAN single point with band energies, 2 runs (8 atoms, 576 k-points): 15 s (bands at 72 k-points) and 16 s (bands at 160 k-points) on 4 vCPUs (AMD EPYC).", "r²SCAN single point with band energies, 11 runs (8 atoms, 576 k-points): from 9 s (bands at 375 k-points) to 26 s (bands at 2,132 k-points) on 16 vCPUs (AMD EPYC), summing to 2.9 min.", "BoltzTraP2, band interpolation and Boltzmann transport, 5 runs (8 atoms, 7 bands): from 7 s (72 irreducible k-points) to 54 s (2,439 irreducible k-points) on 4 vCPUs (AMD EPYC), summing to 85 s.", "BoltzTraP2, band interpolation and Boltzmann transport (8 atoms, 7 bands, 6,396 irreducible k-points): 4.2 min on 32 vCPUs (Intel Xeon).", "r²SCAN single point with band energies (8 atoms, 576 k-points, bands at 320 k-points): 8 s on 16 vCPUs (AMD EPYC).", "Together these used 3.2 vCPU-hours."]}}